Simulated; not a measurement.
{"film": "amorphous In–Hf–Zn oxide (In:Hf:Zn = 3:1:2)", "defect": "one added H", "series": "Added H atoms in amorphous In–Hf–Zn oxide (In:Hf:Zn = 3:1:2), from site to site", "method": "Plane-wave PAW DFT in our DFT code, at the one k-point (¼, ¼, ¼) and at the film's own fixed lattice. r²SCAN found the structures, with the middle of a smooth cutoff at 330 eV in the searches and then at 540 eV. HSE06, DD-PBE0 and HISS are single points at those structures, at 510 eV. DD-PBE0 has 1/ε∞ = 0.251 of exact exchange, by the film's calculated ε∞, and HISS is a double range-separated hybrid. An even number of electrons was relaxed without spin, and then tested for a lower magnetic state in r²SCAN, but in the hybrids only at saddles with a narrow gap. \"HSE06, relaxed\" is no single point, but has each structure converged again in HSE06. At each charge DFT relaxed starting structures about the site, and for a full shell that stayed there a learned potential proposed more. The lowest form at the site was taken, which needn't be the lowest in the cell. Where hops were searched, it then settled, step by step, into any lower minimum that it reaches with its electrons kept, either over less than 0.2 eV or, if that minimum is no hop away, by a way no higher than its lowest hop. Values are for the settled form unless they say otherwise. H was searched throughout one sphere, of radius 3.5 Å about an O, so its forms lie at different places. At +1 it's a hydroxyl. At −1 it was searched as H⁻ on metal, and separately as a hydroxyl beside two electrons that metals trap within 4.2 Å of the H, and a level takes the lower of those in each method unless it says otherwise. That second search mostly began by drawing two metals together as the O between them made way, or by making room for a lone pair on any Sn, Sb or Ge. It had no learned potential, hops or settling, so how fast its form arises is unknown, and charge 0 wasn't started from it. A formation energy has the Fermi level at the conduction edge, counts O from ½O₂ and H from ½H₂ at rest, and has Kumagai and Oba's correction for a charge's images. A level (q/q′) is the Fermi level at which those charges tie. Levels are counted from the same method's conduction edge in the perfect cell, with its atoms at rest, so a negative one is in the gap and a positive one in the band. That edge is at Γ, from a 2×2×2 mesh. Electrons that spread over more than a quarter of the atoms are the band's, and give no value. Atoms' shares and charges, lengths and harmonic wavenumbers are r²SCAN's. A free energy adds the ideal gas and three modes for each atom that comes or goes, and no other change in the film's vibrations or edges. To see whether the glass itself had relaxed, each full shell's form was undone, with any missing O put back in the best of up to 25 holes. A form one hop away wasn't, and may include such a gain. It's the end of one of the lowest few hops, and others may end lower. A metal counts as bonded to O and to H within 2.65 and 2.45 Å for In, 2.75 and 2.45 Å for Hf and 2.5 and 2.25 Å for Zn. A bond to O is broken or made if it passes that by 0.15 Å on both sides. Coordinates are in Å from the O, the vacant site, the H or the middle of two H.", "film's_making": "The film is modelled by 6 cubic and periodic cells of 145 atoms, with no surface and no hydrogen of their own. They're fully oxidised (In at +3, Hf at +4, Zn at +2), so no cation dopes them, and they have no carriers. A learned potential cooled each from a melt, at 30 K/ps from 1,900 to 700 K, at no pressure. Its cations began mixed at random, and cells so small can't show whether they would separate. 1 more of this film's cells was dropped for beginning to crystallise. r²SCAN relaxed the cells to zero pressure, though a cube keeps a shear stress, mostly of 1 to 2 GPa, and aged them: it put a vacancy (neutral, and +2) or a proton at each O, or a hydride beside each metal atom, relaxed, undid that and relaxed again, and kept forms that were over 0.04 eV lower with no O–O or metal–metal bond. A wider search can still find lower ones. A sputtered or ALD film isn't made so, and its structure may differ.", "known_errors": "A random sample of defects was repeated, across some tens of amorphous oxides of In or Sn with various other cations. At the same structures, 34 r²SCAN levels differed in VASP by 0.03 eV, and 70 formation energies by 0.05 (root mean squares; 2 and 4% of the gap). From each method's conduction edge, 136 levels lay on average 0.53 eV higher in r²SCAN than in the RPA with G₀W₀'s edge, and 0.38 higher in HSE06 (20 and 14% of G₀W₀'s gap). DD-PBE0's and HISS's differed from the RPA's by 2 and 4% of it (root mean squares), though their gaps are 19 and 23% wider. None of those was a one-electron level, or that of a hydroxyl's own search. At 16 sites in ten oxides with other cations than In, Ga and Zn, about 50% more starts were added to r²SCAN's search for a hydroxyl at −1. Fourteen kept their energy within 0.05 eV. One came out 0.09 eV higher, and one 0.74 lower, which lowers its level by about a third of r²SCAN's gap. The following tests are of the same methods in amorphous In–Ga–Zn oxides. At 34 sites r²SCAN's search was repeated with twice the effort and another seed. Of their 60 forms, 49 kept their energy within 0.05 eV. Seven came out lower, by up to 0.4 eV (about 30% of r²SCAN's gap), and four higher, by up to 0.75. Forms in five compositions were relaxed again in cells eight times as large, in r²SCAN at the lower cutoff and with no new search. Some bare vacancies then gave their electrons to the band, and fell by 0.4 to 1.5 eV (30% of r²SCAN's gap or more), so the small cell can hold forms that a film wouldn't. They were all three neutral ones whose filled level lay within 0.3 eV of the conduction edge, three of 13 from there to 0.7, and seven of nine at +1 within 0.6, but none of 13 deeper forms. With electrons kept at the defect, 39 levels moved by 0.05 eV (root mean square; 4% of that gap), and 81 formation energies by 0.06, but 20 others, in which more than five atoms move over 0.5 Å, by 0.18 (15%). Those tests were made before the hydroxyl was searched at −1. With about twice the starts its energy stayed within 0.05 eV at 17 of 24 sites, fell at six, by up to 0.3 eV (about 25% of r²SCAN's gap), and rose at one, by 0.4. A site then also starts from the whole cell's other minima, which lowered about one in eight, by a median of 0.3 eV and up to 1.2. Others may be missed by as much. In cells eight times as large, 20 forms with two electrons trapped beside one H were relaxed again too. Five of the nine whose filled level lay over r²SCAN's conduction edge or within 0.3 eV of it gave them to the band, but none of 11 deeper ones. With their electrons kept, their levels moved by 0.05 eV (root mean square; 3% of r²SCAN's gap). With the hydroxyl, 13 r²SCAN levels differed in VASP by 0.02 eV (2% of the gap), and 11 lay on average 0.57 eV over the RPA's, HSE06's 0.36 over, DD-PBE0's 0.04 under and HISS's 0.06 over (19, 12, 1 and 2% of G₀W₀'s gap). The correction for images puts its whole charge at the H, which by a model of two point charges lowers its level by about 0.02 eV.", "lab_check": "Nothing that this method gives for defects in this film has been checked against measurements. Against six measured amorphous oxides with Sn or Mg, HSE06's gaps were on average 31% too narrow, and HISS's and DD-PBE0's 12 and 15% off (root mean squares). What follows is of the same method in oxides of In, Ga and Zn alone. We found no measured thermodynamic level or formation energy of this defect in an amorphous film, so those and their trends with composition are unchecked. r²SCAN and HSE06 make H a shallow donor in crystalline ZnO, In₂O₃ and β-Ga₂O₃, as H or muonium is observed to be, while DD-PBE0 and HISS put its (+1/−1) level 0.3 eV under β-Ga₂O₃'s conduction edge. In dense amorphous InGaZnO₄ each method makes the lowest H⁺ stabler than the lowest H⁻ up to the conduction edge, in all eight cells, and in HSE06 no neutral atom was stable at any of 58 sites, as measured carriers and muons imply. A hydroxyl beside two trapped electrons, which was searched after that check, is stabler than the cell's lowest H⁺ at the edge in one of them in DD-PBE0 and HISS, and in none in r²SCAN or HSE06. With no bar set, H⁻'s filled level there (at the 50 or so sites where it stood out from the valence band) was on average 27% shallower in HSE06 than a measured state that grows with H but may be OH's, and 3 to 6% deeper in HISS and DD-PBE0. Five of hydrogen's harmonic wavenumbers in crystalline ZnO and In₂O₃ were 5.3% from measured ones in r²SCAN (root mean square, with the stretches' anharmonicity taken out), which just misses our bar of 5%. HSE06's gap of amorphous InGaZnO₄ is 21% under measured ones, and DD-PBE0's and HISS's are 8 to 9% over.", "cell": {"atoms": "In30 Hf10 Zn20 O85", "side_Å": 12.29, "film's_density_g/cm³": 7.16}, "site": "cell 3, site 78, an O that was chosen at random, apart from its cell's others, but its defect then led to a lower form of the cell, in which it needn't be a typical one", "cell's_gap_eV": {"r²SCAN": 1.52, "HSE06": 2.54, "DD-PBE0": 3.25, "HISS": 3.45, "HSE06, relaxed": 2.63}, "calculated_static_permittivity_in_the_correction": 17.2, "charges": [{"charge": "+1", "starting_structures": "60, of which 7 went to another place or bonding", "hydrogen_is": "a hydroxyl", "hydrogen": [{"nearest_O_Å": 0.986, "next_O_Å": 1.77, "between_those_O_Å": 2.74, "nearest_O's_metals": "Zn at 1.95 Å (4 O), In at 2.13 Å (6 O)", "Bader_charge_e": 0.61}], "from_the_chosen_site_Å": 3.4, "film's_change": {"furthest_move": "O by 0.63 Å", "move_over_0.5_Å": "1 O, 1 In and 1 Zn", "bonds_broken": "2 In–O and 2 Zn–O", "bonds_made": "1 In–O"}, "atoms_within_3.5_Å_xyz": "H 0.00 0.00 0.00; O -0.57 -0.57 -0.56; O 0.75 1.25 1.00; Zn 0.11 -2.38 -0.28; O 2.30 -0.54 -0.62; In -0.77 2.45 -0.24; In -0.63 -0.31 -2.67; In 2.61 0.29 1.28; O -1.65 -0.08 2.59; O -0.77 1.89 -2.31; In 2.53 1.13 -1.71; In -0.19 1.46 2.92; O -1.23 -2.79 1.33; O -2.90 1.63 0.05; O 1.71 -1.39 2.62", "H's_wavenumbers_cm⁻¹": [3279, 1153, 758], "formation_energy_eV": {"r²SCAN": -1.37, "HSE06": -1.3, "DD-PBE0": -0.99, "HISS": -1.1, "HSE06, relaxed": -1.28}, "of_which_the_images'_correction_in_r²SCAN_eV": 0.06, "to_add_for_a_free_energy_eV": {"for its H, against 0.05 bar of H₂": {"100 °C": 0.44}}}, {"charge": "0", "searched_without": "any start from the hydroxyl beside trapped electrons, which with one electron may be a form too, and the lowest", "starting_structures": "2, of which 2 gave electrons to the conduction band", "no_form": "r²SCAN found none here, and the hybrids weren't tried."}, {"charge": "−1", "searched_as": "H⁻ on metal", "starting_structures": "46, of which 9 went to another place or bonding and 8 gave electrons to the conduction band", "hydrogen_is": "H on metal", "hydrogen": [{"nearest_O_Å": 2.313, "its_metals": "In at 1.77 Å (4 O), Zn at 1.85 Å (4 O)", "Bader_charge_e": -0.37}], "from_the_chosen_site_Å": 2.96, "film's_change": {"furthest_move": "O by 0.89 Å", "move_over_0.5_Å": "3 O, 1 In and 1 Zn", "bonds_broken": "1 In–O and 3 Zn–O", "bonds_made": "2 In–O and 2 Zn–O"}, "atoms_within_3.5_Å_xyz": "H 0.00 0.00 0.00; In 0.41 1.08 1.34; Zn -1.43 -1.03 -0.55; O -0.90 0.55 -2.06; O 0.96 -0.80 2.30; O 2.12 0.07 -1.66; O -2.59 -0.31 0.89; O -0.96 -2.70 0.50; O 2.02 2.34 0.70; O -1.14 2.41 1.73; Zn 2.54 -1.51 1.39; Zn -1.83 2.18 -1.69; In -0.80 -2.02 2.50; Hf 1.01 1.06 -3.04", "H's_wavenumbers_cm⁻¹": [1642, 724, 621], "highest_filled_Kohn–Sham_level_with_over_8%_on_H,_where_near_or_over_the_valence_edge_eV": {"r²SCAN": -1.25, "HSE06": -2.14, "DD-PBE0": -2.84, "HISS": -2.92, "HSE06, relaxed": -2.21}, "formation_energy_eV": {"r²SCAN": 0.78, "HSE06": 0.54, "DD-PBE0": 0.22, "HISS": 0.01, "HSE06, relaxed": 0.51}, "of_which_the_images'_correction_in_r²SCAN_eV": 0.1, "to_add_for_a_free_energy_eV": {"for its H, against 0.05 bar of H₂": {"100 °C": 0.3}}}, {"charge": "−1", "searched_as": "a hydroxyl beside two trapped electrons", "starting_structures": "98, of which 53 gave electrons to the conduction band, 5 went to another place or bonding and 4 trapped their charge elsewhere in the film", "hydrogen_is": "a hydroxyl", "hydrogen": [{"nearest_O_Å": 0.971, "next_O_Å": 2.31, "between_those_O_Å": 2.81, "nearest_O's_metals": "In at 2.16 Å (6 O), Zn at 2.21 Å (5 O), In at 2.26 Å (5 O)", "Bader_charge_e": 0.58}], "trapped_electrons": {"of_the_highest_filled_level": "In with 3 O has 26% (and gains 0.76 e), Zn with 4 O has 6% (and gains 0.08 e)", "closest_of_those_metals": "In–Zn at 2.93 Å, against 3.18 in the perfect film"}, "from_the_chosen_site_Å": 2.74, "film's_change": {"furthest_move": "O by 0.85 Å", "move_over_0.5_Å": "3 O", "bonds_broken": "1 In–O and 2 Zn–O", "bonds_made": "1 In–O and 2 Zn–O"}, "atoms_within_3.5_Å_xyz": "H 0.00 0.00 0.00; O 0.03 -0.83 0.50; O -2.17 0.76 -0.22; Zn 0.59 0.05 2.45; In -2.06 -1.38 0.49; O -0.19 1.81 1.82; O 0.62 2.00 -1.53; In 0.95 -2.36 -0.90; O -0.98 -0.61 -2.52; In -1.39 1.46 -2.04; Zn 1.21 2.61 0.36; O 2.58 -0.97 -1.17; Zn 3.18 -0.46 0.64; Hf -2.34 1.70 1.57; O 2.12 -1.19 2.22; O 2.87 1.49 0.66; In 1.90 0.63 -2.64; O -1.01 -3.15 -0.66", "H's_wavenumbers_cm⁻¹": [3659, 810, 760], "trapped_electrons'_Kohn–Sham_level_eV": {"r²SCAN": 0.1, "HSE06": -0.27, "DD-PBE0": -0.91, "HISS": -0.52, "HSE06, relaxed": -0.46}, "formation_energy_eV": {"r²SCAN": 0.39, "HSE06": 0.15, "DD-PBE0": -0.15, "HISS": -0.01, "HSE06, relaxed": 0.1}, "of_which_the_images'_correction_in_r²SCAN_eV": 0.07, "to_add_for_a_free_energy_eV": {"for its H, against 0.05 bar of H₂": {"100 °C": 0.44}}, "relaxed_at_+1,_in_r²SCAN_at_the_lower_cutoff": {"over_the_form_given_at_+1_eV": 0.8, "film's_furthest_atom_from_its_first_place_Å": 0.73}}], "level_(+1/−1)_from_the_conduction_edge_eV": {"r²SCAN": 0.88, "HSE06": 0.73, "DD-PBE0": 0.42, "HISS": 0.54, "HSE06, relaxed": 0.69}, "that_level_with_each_form_at_−1_eV": {"searched as H⁻ on metal": {"r²SCAN": 1.08, "HSE06": 0.92, "DD-PBE0": 0.61, "HISS": 0.55, "HSE06, relaxed": 0.89}, "searched as a hydroxyl beside two trapped electrons": {"r²SCAN": 0.88, "HSE06": 0.73, "DD-PBE0": 0.42, "HISS": 0.54, "HSE06, relaxed": 0.69}}, "stable_charge_at_the_conduction_edge,_before_any_hop": {"r²SCAN": "+1", "HSE06": "+1", "DD-PBE0": "+1", "HISS": "+1", "HSE06, relaxed": "+1"}, "those_methods_agree_on_it": true, "notes": ["Adding this defect and undoing it lowered the cell by 0.41 eV in r²SCAN, so the search began again from the lower cell, in which the chosen O may have moved, and all values are counted from that.", "In the first form at −1, the film doesn't go back once the defect is undone, but in r²SCAN stays 0.19 eV over where it began.", "In the second form at −1, in r²SCAN and HSE06, the highest filled level lies over the conduction edge or within 0.3 eV of it, so in a larger cell the band may take its electrons."], "note_on_the_runs": "A run of rough relaxations has up to four, with the time of all and the steps of the longest.", "run_times": ["rough r²SCAN relaxations of a search, in our DFT code, 92 runs (145 to 146 atoms): 65 to 2,305 s each on 4 vCPUs (AMD EPYC, Intel Xeon).", "relaxations with a learned potential, and not DFT, 4 runs (146 atoms): 3 to 8 s each on one shared H100.", "r²SCAN relaxation and single point, in our DFT code, 6 runs (145 to 146 atoms): 210 to 645 s each on 8 vCPUs (AMD EPYC, Intel Xeon).", "single points in HSE06, DD-PBE0, HISS, with the search for lower states, in our DFT code, 4 runs (145 to 146 atoms): 45 to 47 s each on one H100.", "HSE06 relaxation and single point, in our DFT code, 4 runs (145 to 146 atoms): 25 to 33 s each on one H100.", "r²SCAN force constants by finite differences, in our DFT code, 3 runs (146 atoms): 144 to 708 s each on 8 vCPUs (AMD EPYC, Intel Xeon).", "the molecule H₂ in each method, in our DFT code (2 atoms): 128 s on 8 vCPUs (AMD EPYC).", "single points in r²SCAN, HSE06, DD-PBE0, HISS, with the search for lower states, in our DFT code (145 atoms): 121 s on one H100.", "single points in HSE06, with the search for lower states, in our DFT code (145 atoms): 44 s on one H100."]}